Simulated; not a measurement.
{"formula": "Ti2GeSi3", "space_group": "C222_1", "property": "Raman spectrum", "method": {"name": "harmonic modes at Γ, from force constants by perturbation theory in r²SCAN", "program": "The DFT code, with our own scripts for the modes and their symmetries", "known_error": "In our tests on 8 metals, half of 23 measured Raman lines were met within 2.1%, but three were 13 to 15% off."}, "notes": ["Only a few kinds of bond are examined in naming a mode's motion, so it may also stretch others.", "The lines' areas aren't calculated.", "The k-points can move a metal's low modes far: in our tests a denser mesh raised one by half in one metal, and made a large imaginary one real in another."], "caution": "Some of these results are doubtful; see the notes after them.", "values": {"lines_allowed_by_symmetry": 33, "strongest_line_cm-1": null, "strongest_line_percent_of_area": null, "strongest_line_efficiency_1e-9_per_cm_per_sr": null, "total_efficiency_1e-9_per_cm_per_sr": null, "lines": [{"frequency_cm-1": 103, "symmetry": "A", "kinetic_energy_and_motion": "Ge 60%, Ti 22%, Si 18%"}, {"frequency_cm-1": 118, "symmetry": "B1", "kinetic_energy_and_motion": "Si 40%, Ti 32%, Ge 28%"}, {"frequency_cm-1": 147, "symmetry": "B3", "kinetic_energy_and_motion": "Ge 66%, Si 19%"}, {"frequency_cm-1": 163, "symmetry": "B1", "kinetic_energy_and_motion": "Ge 63%, Si 20%, Ti 17%"}, {"frequency_cm-1": 164, "symmetry": "B2", "kinetic_energy_and_motion": "Ge 57%, Si 25%, Ti 18%"}, {"frequency_cm-1": 187, "symmetry": "B1", "kinetic_energy_and_motion": "Ti 41%, Ge 30%, Si 28%"}, {"frequency_cm-1": 198, "symmetry": "A", "kinetic_energy_and_motion": "Si 52%, Ge 25%, Ti 23%"}, {"frequency_cm-1": 200, "symmetry": "B3", "kinetic_energy_and_motion": "Si 82%, Ge 18%"}, {"frequency_cm-1": 212, "symmetry": "B2", "kinetic_energy_and_motion": "Si 75%, Ti 20%"}, {"frequency_cm-1": 224, "symmetry": "B1", "kinetic_energy_and_motion": "Si 81%, Ti 18%"}, {"frequency_cm-1": 224, "symmetry": "B3", "kinetic_energy_and_motion": "Si 48%, Ge 44%"}, {"frequency_cm-1": 230, "symmetry": "A", "kinetic_energy_and_motion": "Si 62%, Ti 33%"}, {"frequency_cm-1": 242, "symmetry": "B1", "kinetic_energy_and_motion": "Si 56%, Ti 29%"}, {"frequency_cm-1": 246, "symmetry": "B2", "kinetic_energy_and_motion": "Ti 72%, Si 24%; stretches Ti–Si"}, {"frequency_cm-1": 248, "symmetry": "B3", "kinetic_energy_and_motion": "Si 47%, Ti 37%, Ge 16%"}, {"frequency_cm-1": 249, "symmetry": "A", "kinetic_energy_and_motion": "Si 60%, Ti 36%"}, {"frequency_cm-1": 281, "symmetry": "A", "kinetic_energy_and_motion": "Si 88%; stretches Ti–Si"}, {"frequency_cm-1": 286, "symmetry": "B3", "kinetic_energy_and_motion": "Ti 57%, Si 33%"}, {"frequency_cm-1": 288, "symmetry": "B2", "kinetic_energy_and_motion": "Ti 52%, Si 46%; stretches Ti–Si"}, {"frequency_cm-1": 288, "symmetry": "B1", "kinetic_energy_and_motion": "Ti 70%, Si 20%"}, {"frequency_cm-1": 296, "symmetry": "B3", "kinetic_energy_and_motion": "Ti 44%, Si 42%; stretches Ti–Si"}, {"frequency_cm-1": 298, "symmetry": "B1", "kinetic_energy_and_motion": "Ti 59%, Si 26%; stretches Ti–Si"}, {"frequency_cm-1": 298, "symmetry": "B2", "kinetic_energy_and_motion": "Si 54%, Ti 45%; stretches Si–Si and Ti–Si"}, {"frequency_cm-1": 301, "symmetry": "A", "kinetic_energy_and_motion": "Ti 63%, Si 37%; stretches Ti–Si"}, {"frequency_cm-1": 314, "symmetry": "B3", "kinetic_energy_and_motion": "Ti 50%, Si 47%; stretches Ti–Si"}, {"frequency_cm-1": 324, "symmetry": "B2", "kinetic_energy_and_motion": "Ti 55%, Si 43%"}, {"frequency_cm-1": 326, "symmetry": "B1", "kinetic_energy_and_motion": "Si 70%, Ti 26%; stretches Si–Si and Ti–Si"}, {"frequency_cm-1": 345, "symmetry": "A", "kinetic_energy_and_motion": "Si 83%, Ti 17%; stretches Ti–Si"}, {"frequency_cm-1": 363, "symmetry": "B2", "kinetic_energy_and_motion": "Si 99%; stretches Ti–Si"}, {"frequency_cm-1": 363, "symmetry": "B3", "kinetic_energy_and_motion": "Si 69%, Ti 30%; stretches Ti–Si"}, {"frequency_cm-1": 382, "symmetry": "B3", "kinetic_energy_and_motion": "Si 80%, Ti 20%; stretches Ti–Si and Si–Si"}, {"frequency_cm-1": 387, "symmetry": "B1", "kinetic_energy_and_motion": "Si 56%, Ti 42%; stretches Ti–Si"}, {"frequency_cm-1": 416, "symmetry": "B1", "kinetic_energy_and_motion": "Si 70%, Ti 27%; stretches Ti–Si"}], "optical_modes_by_where_symmetry_allows_them": {"Raman": "7A", "Raman and infrared": "10B1 + 7B2 + 9B3"}}, "structure": {"cell": {"a": 4.843, "b": 8.335, "c": 8.581}, "sites": [["Ti", "4a", 0.2472, 0, 0], ["Ti", "4b", 0, 0.751, 0.25], ["Ge", "4b", 0, 0.4146, 0.25], ["Si", "4b", 0, 0.0873, 0.25], ["Si", "8c", 0.244, 0.1638, 0.4968]], "relaxed_in": "r²SCAN", "starting_structure": "an ordered model of a disordered alloy, made by putting other elements into a structure from the Materials Project or the Crystallography Open Database and relaxing it with the learned potential PET-OMat"}, "ground_state": {"method": "r²SCAN", "program": "dft", "energy_above_hull_meV_per_atom": 65, "magnetic_order": "none"}, "notes_on_the_results": {"notes": ["In r²SCAN the crystal has no gap, so any laser would be in resonance.", "A separate calculation of its harmonic spectrum, by frozen waves, found no imaginary mode at its own wavevectors."]}, "run_times": {"this_property": ["r²SCAN DFPT Γ-point phonons with their ground state (12 atoms, 500 k-points): 16 min on 16 vCPUs (AMD EPYC)."]}}